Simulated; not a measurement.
{"formula": "SrMg2Au2", "space_group": "I4/mmm", "property": "electric field gradients and quadrupole couplings", "method": {"name": "r²SCAN", "program": "dft", "known_error": "These runs use's own PAW data, which differ from the ground state's."}, "notes": ["The gradients are for atoms at rest. Vzz is the tensor's principal value of largest size. A coupling is the size of eQVzz/h, for the isotope's tabulated quadrupole moment Q (Stone, IAEA, INDC(NDS)-0833, 2021).", "Spin–orbit coupling is left out, which can move the gradients at and beside Au. In our tests it moved some heavy elements' by next to nothing, and Bi's in Bi₂Se₃ by over half."], "caution": "Some of these results are doubtful; see the notes after them.", "structure": {"cell": {"a": 4.369, "c": 12.386}, "sites": [["Sr", "2a", 0, 0, 0], ["Mg", "4d", 0, 0.5, 0.25], ["Au", "4e", 0, 0, 0.3857]], "relaxed_in": "r²SCAN", "starting_structure": "a calculated one from the Open Quantum Materials Database"}, "values": {"sites": {"Sr": {"Vzz_1e21_V_per_m2": 3.25, "asymmetry": 0.0, "isotope": "87Sr", "quadrupole_coupling_size_MHz": 24.0, "highest_NQR_line_MHz": 4.0}, "Mg": {"Vzz_1e21_V_per_m2": 0.03}, "Au": {"Vzz_1e21_V_per_m2": -17.0, "asymmetry": 0.0, "Vzz_axis": "along c (towards a neighbouring Au)", "isotope": "197Au", "quadrupole_coupling_size_MHz": 225, "highest_NQR_line_MHz": 112}}}, "ground_state": {"method": "r²SCAN", "program": "dft", "energy_above_hull_meV_per_atom": 0, "magnetic_order": "none"}, "notes_on_the_results": {"notes": ["By Löwdin's projections in the DFT code, Au's d orbitals hold 9.78 electrons, and dxy + dx²−y² − (dxz + dyz)/2 − dz² is +0.01, with z along the axis of Vzz. These counts move charge from anions to cations, so they compare only between sites with like neighbours, and to about 0.03 electron. A positive imbalance makes Vzz more positive, but uneven p orbitals, which aren't counted, often outweigh it.", "The gradient at Au is less sure than the known error says. Those of linear gold(I) were 11 to 38% too small, and those of square-planar gold(III) up to 1.9 mm/s off, most of all where the measured one is near zero.", "At Sr and Mg, a coarser mesh of k-points may change the gradient by up to a quarter, or by 0.04 × 10²¹ V/m² where it is small.", "At Mg the asymmetry comes out as 0.00, and 25Mg's coupling and highest NQR line as 0.126 and 0.038 MHz. Only Vzz is given as a value, and it shows only that the gradient is near zero, since in a metal so small a one may be mostly the k-mesh's noise."]}, "run_times": {"this_property": ["r²SCAN single point with electric field gradients (5 atoms, 4,000 k-points): 62 s on 4 vCPUs (Intel Xeon).", "r²SCAN single point with electric field gradients on a coarser k-mesh as a check (5 atoms, 1,728 k-points): 16 s on 4 vCPUs (Intel Xeon).", "r²SCAN single point (5 atoms, 800 k-points): 12 s on 4 vCPUs (AMD EPYC).", "Together these used 6.0 vCPU-minutes."]}}